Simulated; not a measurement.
{"formula": "CaTm2S4", "space_group": "Pnma", "property": "lattice thermal conductivity", "of": {"temperature_K": 600}, "method": {"name": "the phonons' Boltzmann equation with three-phonon, four-phonon and isotope scattering, and wave-like tunnelling between branches, on forces from r²SCAN", "program": "Our DFT code, phono3py 4.13 and FourPhonon 1.3, with our own scripts for the force constants", "known_error": "In our test of r²SCAN near 300 K on 44 crystals that are bonded in three dimensions, it lay typically 13% above single crystals' measured values and 50% above polycrystals', and one in ten was off by a factor of 2."}, "notes": ["The crystal is taken as perfectly ordered, and any mixing of its elements on one kind of site, as in a solid solution, would usually lower the conductivity, and greatly if their masses differ widely.", "The conductivity is a mean over directions, for the perfect lattice as it is at 0 K, whether or not that survives to this temperature.", "The force constants were fitted to the forces in 50 randomly displaced supercells, with Born charges found by perturbation theory in our DFT code with r²SCAN.", "The strongest bonds set the cubic forces' share, which says little of a loosely held atom.", "The carriers' medians are weighted by the heat that each mode carries, and that of the free path needn't be the product of the other two. These medians follow whichever modes still carry the heat, so more scattering can raise them.", "Branches are counted from the lowest at each wavevector.", "The phonons' mesh has 325 wavevectors, and a listed mode's share of the heat is that of all its equivalent wavevectors together. The modes nearest Γ also stand for the longer waves that the mesh misses, so their shares, and those of the lowest frequencies, depend on the mesh.", "Tunnelling between branches is in the conductivity, and is left out of the shares of the heat and of the medians.", "The 4f levels of Tm, which scatter phonons and hold heat in a real crystal, are left out.", "An element's sites are numbered in the order in which the structure lists them.", "Wavevectors q are in the reciprocal axes of the conventional cell.", "Our tests of these vibrations against measurement had no crystal with a partly filled 4f shell in the core.", "The remaining notes are on the crystal's structure and ground state.", "Tm is calculated as trivalent, with its 4f electrons held in the core, so their moment and levels are left out. Its PAW file is pslibrary's, regenerated with an added f projector that was set by agreement with VASP.", "Tm's empty 4f level may really lie below the conduction band, and narrow the gap.", "The gap in r²SCAN is typically 20 to 30% too narrow, by our tests."], "values": {"conductivity_W_per_m_K": 1.8, "conductivity_by_axis_W_per_m_K": {"a": 1.6, "b": 2.6, "c": 1.4}, "isotopically_pure_conductivity_W_per_m_K": 1.8, "conductivity_in_100_nm_grains_W_per_m_K": 1.4, "conductivity_by_axis_within_one_100_nm_grain_W_per_m_K": {"a": 1.1, "b": 2.2, "c": 0.97}, "frequency_below_which_heat_is_carried_in_100_nm_grains_cm-1": {"50%": 54, "90%": 140}, "percent_of_heat_by_the_lowest_three_branches_in_100_nm_grains": 45, "lattice_thermal_diffusivity_mm2_per_s": 1.0, "isochoric_heat_capacity_MJ_per_m3_K": 1.77, "heat_carriers": {"median_free_path_nm": 22, "median_speed_km_per_s": 2.3, "median_lifetime_ps": 8.0, "percent_of_heat_capacity_that_carries_half_the_heat": 0.69}, "frequency_below_which_heat_is_carried_cm-1": {"50%": 42, "90%": 115}, "percent_of_heat_by_frequency_cm-1": {"0 to 20": 10, "20 to 40": 36, "40 to 60": 21, "60 to 80": 10, "80 to 100": 9, "100 to 120": 5, "120 to 140": 2, "140 to 160": 1, "160 to 180": 2, "over 180": 5}, "percent_of_heat_by_branch": {"1": 17, "2": 17, "3": 23, "4": 3, "5": 4, "6": 2, "7 to 84": 34}, "modes_that_carry_the_most_heat": [{"branch": 3, "at": "q = (1/5, 0, 0)", "equivalent_wavevectors": 2, "frequency_cm-1": 24, "speed_km_per_s": 4.6, "lifetime_ps": 66, "percent_of_heat": 5.6}, {"branch": 3, "at": "q = (0, 0, 1/5)", "equivalent_wavevectors": 2, "frequency_cm-1": 24, "speed_km_per_s": 4.6, "lifetime_ps": 36, "percent_of_heat": 3.0}, {"branch": 3, "at": "q = (0, 1/13, 0)", "equivalent_wavevectors": 2, "frequency_cm-1": 35, "speed_km_per_s": 5.1, "lifetime_ps": 20, "percent_of_heat": 2.9}, {"branch": 2, "at": "q = (1/5, 1/13, 1/5)", "equivalent_wavevectors": 8, "frequency_cm-1": 29, "speed_km_per_s": 2.8, "lifetime_ps": 23, "percent_of_heat": 2.6}, {"branch": 3, "at": "q = (0, 1/13, 1/5)", "equivalent_wavevectors": 4, "frequency_cm-1": 39, "speed_km_per_s": 4.5, "lifetime_ps": 14, "percent_of_heat": 2.5}, {"branch": 3, "at": "q = (1/5, 0, 1/5)", "equivalent_wavevectors": 4, "frequency_cm-1": 34, "speed_km_per_s": 4.5, "lifetime_ps": 17, "percent_of_heat": 2.5}, {"branch": 1, "at": "q = (1/5, 0, 1/5)", "equivalent_wavevectors": 4, "frequency_cm-1": 18, "speed_km_per_s": 2.4, "lifetime_ps": 54, "percent_of_heat": 2.3}, {"branch": 2, "at": "q = (1/5, 1/13, 0)", "equivalent_wavevectors": 4, "frequency_cm-1": 24, "speed_km_per_s": 2.8, "lifetime_ps": 33, "percent_of_heat": 2.2}], "heat_capacity_weighted_anharmonic_linewidth_percent_of_frequency": 3.9, "cubic_forces_at_classical_thermal_displacements_percent_of_harmonic": 25, "four_phonon_percent_of_heat_carrying_phonons_scattering": 8, "tunnelling_percent_of_conductivity": 13}, "structure": {"cell": {"a": 12.822, "b": 3.846, "c": 12.989}, "sites": [["Ca", "4c", 0.1308, 0.25, 0.0833], ["Tm", "4c", 0.3528, 0.25, 0.2977], ["Tm", "4c", 0.393, 0.25, 0.9172], ["S", "4c", 0.0308, 0.25, 0.8815], ["S", "4c", 0.242, 0.25, 0.4737], ["S", "4c", 0.2827, 0.25, 0.7384], ["S", "4c", 0.4662, 0.25, 0.118]], "relaxed_in": "r²SCAN", "starting_structure": "a calculated one from the Materials Project"}, "ground_state": {"method": "r²SCAN", "program": "our DFT code", "energy_above_hull_meV_per_atom": 0, "magnetic_order_without_4f_moments": "none"}, "notes_on_the_results": {"notes": ["The conductivity would be 8% higher without four-phonon scattering, and unchanged in the relaxation-time approximation.", "Our own correction for the longest sound waves, which phono3py's mesh samples poorly, gives 12% of the conductivity.", "The grains' walls are taken to scatter every phonon. The conductivity in grains includes 0.24 W/(m K) of tunnelling, which was calculated again with the walls' scattering added to the modes' widths. The values by axis within one grain include tunnelling.", "Tunnelling isn't calculated again for the mean values without four-phonon scattering and with one isotope of each element, but is held at 0.24 W/(m K).", "By the fitted force constants, the lowest optical mode at Γ is 39 cm⁻¹, moving the atoms mostly along b, with 76% of its kinetic energy on Tm (42% on Tm2 and 34% on Tm1) and 21% on S; and the lowest mode of the waves that double the cell, at q = (0, 0, 1/2), is 26 cm⁻¹, moving the atoms mostly along b, with 70% of its kinetic energy on Tm (36% on Tm2 and 34% on Tm1) and 23% on S. Under 40 cm⁻¹ the fit can be off by tens of cm⁻¹, and can hide a weak instability. A mode can be low because its atoms are heavy, so these shares needn't show which atom is held most loosely.", "A separate calculation of its harmonic spectrum, by frozen waves, found no imaginary mode at its own wavevectors."]}, "run_times": {"this_property": ["Drawing of randomly displaced supercells: 2 s on 4 vCPUs (AMD EPYC).", "Our DFT code, r²SCAN single point, 54 runs: from 21 s (84 atoms, 5 k-points) to 89 s (140 atoms, 2×2×2 k-mesh) on 16 vCPUs (AMD EPYC), summing to 44 min.", "Our DFT code, r²SCAN DFPT permittivity and Born charges with their ground state (28 atoms, 32 k-points, 192-point k-mesh for the field's response in a reduced basis): 11 min on 16 vCPUs (Intel Xeon).", "phono3py and FourPhonon, phonon Boltzmann transport with three-phonon scattering and randomly sampled four-phonon processes, after a fit of force constants to given forces (28 atoms, 325 three-phonon q-points): 7.4 min on 16 vCPUs (AMD EPYC).", "Together these used 16 vCPU-hours."]}}